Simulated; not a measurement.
{"formula": "La2Ni7Al3", "space_group": "P2/m", "property": "Bader charges", "method": {"name": "r²SCAN, with Bader's analysis of the density", "program": "our DFT code", "known_error": "In our tests on over 100 crystals, our DFT code's and VASP's mean charges of an element differed by 0.01 e in the median, and by about 0.3 e at most, in perchlorates, where our DFT code's match a calculation with all the electrons."}, "notes": ["Sites are numbered by element in the order of the structure's list, and are given only where an element's atoms differ by 0.05 e or more.", "A Bader charge is not an oxidation state: in a salt it's usually smaller, and in an alloy it also counts how the atoms share the space.", "Our own script averages the atoms' charges, and gives any maximum of the density on a bond between two like atoms of a non-metal or metalloid to those atoms.", "Electrons between the atoms, as in an electride, count as an atom's unless the density has a maximum there."], "structure": {"cell": {"a": 5.165, "b": 4.032, "c": 8.773, "beta": 91.26}, "sites": [["La", "2m", 0.2488, 0, 0.2364], ["Ni", "1b", 0, 0.5, 0], ["Ni", "1e", 0.5, 0.5, 0], ["Ni", "1f", 0, 0.5, 0.5], ["Ni", "2m", 0.2535, 0, 0.9164], ["Ni", "2m", 0.2512, 0, 0.5807], ["Al", "1h", 0.5, 0.5, 0.5], ["Al", "2n", 0.2392, 0.5, 0.7571]], "relaxed_in": "r²SCAN", "starting_structure": "a calculated one, made by putting other elements into a structure from the Materials Project or the Crystallography Open Database and relaxing it with the learned potential PET-OMat"}, "values": {"mean_charges_e": {"La": 1.39, "Ni": -0.94, "Al": 1.26}, "charges_of_unlike_sites_e": {"Ni1": -0.75, "Ni2": -0.7, "Ni3": -1.0, "Ni4": -0.82, "Ni5": -1.24, "Al1": 1.1, "Al2": 1.34}, "mean_basin_volumes_Å3": {"La": 20.1, "Ni": 16.2, "Al": 9.8}}, "ground_state": {"method": "r²SCAN", "program": "our DFT code", "energy_above_hull_meV_per_atom": 39, "magnetic_order": "none"}, "run_times": {"this_property": ["Our DFT code, r²SCAN single point with Bader charges (12 atoms, 480 k-points): 29 s on 16 vCPUs (AMD EPYC)."]}}